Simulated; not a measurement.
{"property": "core-level binding energies and their shifts (XPS)", "surface": "bare NiAl(110)", "species": "SiH3(NSi2H6) (trisilylamine), after a reaction on the surface. It is split into H7NSi3 (bonded to the surface's Al and Ni) and 2 × H (bonded to the surface's Ni). Within the adsorbate 2 Si–H bonds opened.", "structure_from": "r²SCAN+rVV10 in our DFT code relaxed it, after a search with a learned potential. That search was for the whole adsorbate and met this product on the way, so other products may lie lower, and the barrier to it wasn't calculated. In that functional it lies at -2.62 eV from the clean slab and the free adsorbate.", "series": ["Core levels of the products of the adsorption of the monoaminosilanes on bare NiAl(110), changing the amino group", "Core levels of the products of the adsorption of SiH3(NSi2H6) on bare silicides and aluminides, changing the compound"], "slab": "The slab was cut from the bulk crystal, with 4 atomic layers. The lowest 2 are held at the bulk's places. Here its cell has 32 Ni, 32 Al, 3 Si, 9 H and N in all, on 0.92 nm², which makes 1.08 of the added species per nm².", "definition": "A binding energy is the energy that takes one electron out of that atom's core shell, with the other electrons relaxed and the nuclei held, as in the main line of an X-ray photoelectron spectrum (XPS). It counts from the Fermi level. For a shift from a gas, the clean face's work function is added. A shift is this line less the other, so that a positive one is a higher binding energy. Its initial-state part is the change in the depth of the shell's Kohn–Sham level without a hole, and its final-state part is the rest, which is negative where the hole is better screened. Satellites, multiplets and vibrations are left out.", "method": "Plane-wave PAW DFT in VASP 6.6.1, in r²SCAN, RPBE and PBEsol, all on that one structure, with a cutoff of 450 eV, real-space projectors, Gaussian smearing of 0.15 eV, a Γ-centred 3×3 mesh, and the Coulomb kernel cut off across the vacuum. The PAW files are Ni, Al_GW, Si_GW, H and N_GW. Each energy is the difference of two self-consistent total energies, with and without the hole (ΔSCF). The hole is spherical and has no spin, and the rest of the core is frozen. The runs have no spin. The electron goes to the Fermi level. Our own classical correction, for a charge and its mirror image with the calculated dipole, takes out the repulsion of the hole's periodic images. Charges are Bader's, from critic2, and count the hole's own. They're only a rough guide to a shift, since a hole makes its atom's basin swell, and the border between two atoms of one element moves easily. So a species' gain of Bader electrons overstates what the hole draws from the slab, most of all where its atom is bonded to the surface. A bond here is a distance within about 0.4 Å of the sum of two covalent radii. For H that is 0.3 Å, so a line's fragment may be named without an H that bridges to the surface.", "scale": "The calculation gives only differences, so each functional is made to match one measured line of each element, which no shift depends on: Si 2p3/2 at 107.1 eV in SiH4 gas (our estimate from the 107.3 eV that Ozaki et al., 2016 give for Si 2p, which we take for the doublet's centre); N 1s at 405.52 eV in NH3 gas (as given by Jana and Herbert, 2023); Ni 2p3/2 at 852.8 eV from the Fermi level in NiAl (as given by Hsu et al., 1988); Al 2p3/2 at 72.7 eV from the Fermi level in aluminium (as given by Preobrajenski et al., 2021).", "known_errors": "Our lab check was on faces of metals, clean and with atoms or small molecules. r²SCAN missed 19 measured shifts of the substrate's own top atoms by 0.07 eV on average, or 20% of their mean size (RPBE by 0.06 eV and PBEsol by 0.06 eV), and by 0.1 at most, and had the right sign in 15 of the 15 of 0.2 eV or more. It missed 34 binding energies by 0.20 eV on average, or 0.05% (RPBE by 0.26 eV and PBEsol by 0.27 eV), and by 0.7 at most. In a change of those from one species or surface to another it missed by 0.29 eV, or 23% of the changes' mean size. That met our own marks. It had no case like this one, with such a species on this sort of substrate, so these values' errors may be larger. The scale of Al is set in a metallic crystal, and carries over to other materials less well. On such scales r²SCAN's binding energies of gases were off from measurements by -0.1 to +0.1 eV for Sn, -1.2 to -0.3 eV for Ti, -1.1 to -0.3 eV for Cr, +0.3 to +0.4 eV for Fe and +0.2 to +0.9 eV for Co (at most 0.3%), and no other element was tested. A distance between such a line and another element's has that error too, and shifts between like compounds should be surer. On the molecules by which we chose the PAW files, r²SCAN's shifts differed on average from those of all-electron PySCF, whose whole core relaxes, by 0.18 eV for Si (7%; 6 molecules; 0.11 eV in the final-state part alone), 0.04 eV for N (1%; 8 molecules; 0.02 eV in the final-state part alone), 0.08 eV for Ni (8%; 3 molecules; 0.23 eV in the final-state part alone) and 0.15 eV for Al (6%; 6 molecules; 0.09 eV in the final-state part alone). In tests on Al, Cu or Ru, a line moved by 0.02 eV on average and 0.07 at most with the holes twice as far apart, at the same coverage (6 holes, in PBEsol); by 0.01 eV on average and 0.02 at most with a finer k-mesh (6 holes, in PBEsol); by 0.04 eV on average and 0.14 at most with a cutoff of 600 eV and exact projectors (6 holes, in r²SCAN). At the top of a tall species the holes' distance moved one by 0.11 eV. No thicker slab of a metal was tested. No shift of a surface species from a free molecule was checked against measurements, and such a one also has the error of the face's vacuum level. The lines are for this coverage, and include the field of the species in the other cells. In three PBEsol tests outside metals, a quarter of the coverage moved a line by 0.14 to 0.37 eV, or 14 to 27% of the species' change to the vacuum level. A line also depends on its structure: bonds 0.02 Å shorter moved one molecule's Hf 4f by 0.22 eV.", "substrate": {"about": "Its own lines are of a hole in a supercell of 128 atoms of the bulk crystal, at the slab's calculated lattice. The scales' crystals have lattices of their own, so even a pure metal's line can differ a little from the one that sets its scale.", "binding_energy_eV": {"Ni 2p3/2": {"r²SCAN": 852.87, "RPBE": 852.87, "PBEsol": 852.87}, "Al 2p3/2": {"r²SCAN": 72.42, "RPBE": 72.48, "PBEsol": 72.46}}, "clean_face's_work_function_eV": {"r²SCAN": 4.83, "RPBE": 4.62, "PBEsol": 4.81}, "work_function_with_the_species_in_r²SCAN_eV": 4.29}, "lines": [{"line": "Si 2p3/2", "atom": "Si1", "which_is": "Si in H7NSi3, bonded to 2 H and N, and to 2 Ni and Al of the surface", "atoms_like_it_with_itself": 1, "bond_lengths_ang": {"H": [1.49, 1.68], "N": [1.81], "surface Ni": [2.22, 2.38], "surface Al": [2.58]}, "height_over_the_clean_face's_outermost_heavy_atom_ang": 1.7, "binding_energy_eV": {"r²SCAN": 100.31, "RPBE": 100.31, "PBEsol": 100.34}, "shifts": [{"from": "free SiH3(NSi2H6)'s Si bonded to 3 H and N", "eV": {"r²SCAN": -2.02, "RPBE": -2.15, "PBEsol": -1.95}, "initial-state_part_in_r²SCAN_eV": 1.18, "final-state_part_in_r²SCAN_eV": -3.2}], "in_r²SCAN": {"bader_charge_without_and_with_the_hole_e": [1.81, 0.84], "species'_gain_of_bader_electrons_with_the_hole": 1.2, "correction_for_the_hole's_images_already_included_eV": -0.01}}, {"line": "N 1s", "atom": "N2", "which_is": "N in H7NSi3, bonded to 3 Si, and to Al of the surface", "atoms_like_it_with_itself": 1, "bond_lengths_ang": {"Si": [1.77, 1.81, 1.82], "surface Al": [2.1]}, "height_over_the_clean_face's_outermost_heavy_atom_ang": 2.1, "binding_energy_eV": {"r²SCAN": 397.73, "RPBE": 397.74, "PBEsol": 397.9}, "shifts": [{"from": "free SiH3(NSi2H6)'s N bonded to 3 Si", "eV": {"r²SCAN": -1.31, "RPBE": -1.45, "PBEsol": -1.3}, "initial-state_part_in_r²SCAN_eV": 1.31, "final-state_part_in_r²SCAN_eV": -2.62}], "in_r²SCAN": {"bader_charge_without_and_with_the_hole_e": [-2.38, -1.82], "species'_gain_of_bader_electrons_with_the_hole": 0.82, "correction_for_the_hole's_images_already_included_eV": -0.03}}, {"line": "Si 2p3/2", "atom": "Si3", "which_is": "Si in H7NSi3, bonded to 2 H and N, and to Ni of the surface", "atoms_like_it_with_itself": 1, "bond_lengths_ang": {"H": [1.49, 1.5], "N": [1.82], "surface Ni": [2.29]}, "height_over_the_clean_face's_outermost_heavy_atom_ang": 2.1, "binding_energy_eV": {"r²SCAN": 100.26, "RPBE": 100.28, "PBEsol": 100.29}, "shifts": [{"from": "free SiH3(NSi2H6)'s Si bonded to 3 H and N", "eV": {"r²SCAN": -2.07, "RPBE": -2.19, "PBEsol": -2.0}, "initial-state_part_in_r²SCAN_eV": 0.91, "final-state_part_in_r²SCAN_eV": -2.98}], "in_r²SCAN": {"bader_charge_without_and_with_the_hole_e": [1.93, 1.17], "species'_gain_of_bader_electrons_with_the_hole": 1.03, "correction_for_the_hole's_images_already_included_eV": -0.02}}, {"line": "Si 2p3/2", "atom": "Si4", "which_is": "Si in H7NSi3, bonded to 3 H and N", "atoms_like_it_with_itself": 1, "bond_lengths_ang": {"H": [1.48, 1.48, 1.48], "N": [1.77]}, "height_over_the_clean_face's_outermost_heavy_atom_ang": 3.2, "binding_energy_eV": {"r²SCAN": 101.03, "RPBE": 101.0, "PBEsol": 100.95}, "shifts": [{"from": "free SiH3(NSi2H6)'s Si bonded to 3 H and N", "eV": {"r²SCAN": -1.3, "RPBE": -1.47, "PBEsol": -1.35}, "initial-state_part_in_r²SCAN_eV": 0.77, "final-state_part_in_r²SCAN_eV": -2.07}], "in_r²SCAN": {"bader_charge_without_and_with_the_hole_e": [2.71, 1.94], "species'_gain_of_bader_electrons_with_the_hole": 0.73, "correction_for_the_hole's_images_already_included_eV": -0.08}}, {"line": "Ni 2p3/2", "atom": "Ni5", "which_is": "surface Ni bonded to H, 6 Al and 4 Ni, and to Si of the species", "atoms_like_it_with_itself": 2, "bond_lengths_ang": {"H": [1.6], "Al": [2.46, 2.47, 2.53, 2.53, 2.53, 2.57], "Ni": [2.8, 2.87, 2.9, 2.93], "species Si": [2.38]}, "height_over_the_clean_face's_outermost_heavy_atom_ang": 0.0, "binding_energy_eV": {"r²SCAN": 853.14, "RPBE": 853.1, "PBEsol": 853.1}, "shifts": [{"from": "the substrate's own line", "eV": {"r²SCAN": 0.27, "RPBE": 0.23, "PBEsol": 0.23}, "initial-state_part_in_r²SCAN_eV": 0.32, "final-state_part_in_r²SCAN_eV": -0.05}], "in_r²SCAN": {"bader_charge_without_and_with_the_hole_e": [-1.3, -0.55], "range_of_the_like_atoms'_initial-state_shifts_from_this_one_eV": [0.0, 0.09], "correction_for_the_hole's_images_already_included_eV": 0.0}}, {"line": "Al 2p3/2", "atom": "Al6", "which_is": "surface Al bonded to 6 Ni and 4 Al, and to N and Si of the species", "atoms_like_it_with_itself": 1, "bond_lengths_ang": {"Ni": [2.44, 2.44, 2.48, 2.53, 2.53, 2.58], "Al": [2.85, 2.9, 2.94, 2.97], "species N": [2.1], "species Si": [2.58]}, "height_over_the_clean_face's_outermost_heavy_atom_ang": 0.0, "binding_energy_eV": {"r²SCAN": 73.05, "RPBE": 73.07, "PBEsol": 73.03}, "shifts": [{"from": "the substrate's own line", "eV": {"r²SCAN": 0.63, "RPBE": 0.59, "PBEsol": 0.57}, "initial-state_part_in_r²SCAN_eV": 0.63, "final-state_part_in_r²SCAN_eV": 0.0}], "in_r²SCAN": {"bader_charge_without_and_with_the_hole_e": [1.91, 0.47], "correction_for_the_hole's_images_already_included_eV": 0.0}}, {"line": "Ni 2p3/2", "atom": "Ni7", "which_is": "surface Ni bonded to H, 6 Al and 4 Ni", "atoms_like_it_with_itself": 3, "bond_lengths_ang": {"H": [1.7], "Al": [2.38, 2.41, 2.44, 2.44, 2.51, 2.52], "Ni": [2.75, 2.76, 2.89, 2.92]}, "height_over_the_clean_face's_outermost_heavy_atom_ang": -0.2, "binding_energy_eV": {"r²SCAN": 852.83, "RPBE": 852.81, "PBEsol": 852.81}, "shifts": [{"from": "the substrate's own line", "eV": {"r²SCAN": -0.04, "RPBE": -0.06, "PBEsol": -0.06}, "initial-state_part_in_r²SCAN_eV": -0.15, "final-state_part_in_r²SCAN_eV": 0.11}], "in_r²SCAN": {"bader_charge_without_and_with_the_hole_e": [-1.6, -0.83], "correction_for_the_hole's_images_already_included_eV": 0.0}}, {"line": "Ni 2p3/2", "atom": "Ni8", "which_is": "surface Ni bonded to 6 Al and 4 Ni, and to Si of the species", "atoms_like_it_with_itself": 1, "bond_lengths_ang": {"Al": [2.43, 2.43, 2.46, 2.46, 2.51, 2.58], "Ni": [2.78, 2.8, 2.81, 2.9], "species Si": [2.22]}, "height_over_the_clean_face's_outermost_heavy_atom_ang": -0.1, "binding_energy_eV": {"r²SCAN": 853.31, "RPBE": 853.26, "PBEsol": 853.24}, "shifts": [{"from": "the substrate's own line", "eV": {"r²SCAN": 0.44, "RPBE": 0.39, "PBEsol": 0.37}, "initial-state_part_in_r²SCAN_eV": 0.39, "final-state_part_in_r²SCAN_eV": 0.05}], "in_r²SCAN": {"bader_charge_without_and_with_the_hole_e": [-1.8, -0.98], "correction_for_the_hole's_images_already_included_eV": 0.0}}], "agreement_of_the_functionals": {"shifts_whose_sign_they_agree_on": 7, "shifts_whose_sign_they_disagree_on": 0, "other_shifts_within_0.1_eV_of_zero_in_one_or_more": 1, "their_mean_span": "0.11 eV, or 11% of the shifts' mean size"}, "clean_face's_top_atoms'_binding_energies_in_r²SCAN_eV": ["Al bonded to 6 Ni and 4 Al, 0.0 Å deep: 72.25", "Ni bonded to 6 Al and 4 Ni, 0.2 Å deep: 852.50", "Al bonded to 8 Ni and 6 Al, 2.1 Å deep: 72.27", "Ni bonded to 8 Al and 6 Ni, 2.1 Å deep: 852.83"], "structure": {"about": "In Å, with z along the outward normal. The atoms with lines are numbered, and the rest of the species and the slab's nearest atoms follow.", "cell_ang": [[11.43, 0.0, 0.0], [-5.715, 8.082, 0.0], [0.0, 0.0, 21.0]], "atoms": ["Si1 0.00 0.00 0.00", "N2 -0.09 1.77 0.38", "Si3 1.38 2.83 0.35", "Si4 -1.33 2.32 1.51", "Ni5 -1.63 -0.24 -1.72", "Al6 -0.28 1.90 -1.72", "Ni7 -1.67 3.90 -1.94", "Ni8 1.17 -0.22 -1.87", "H -2.61 1.64 1.19", "H -1.50 3.79 1.41", "H -0.90 1.95 2.88", "H 1.15 3.86 1.41", "H 2.50 1.99 0.89", "H 0.14 -0.74 1.28", "H -1.66 -0.21 -0.13", "H -0.27 4.20 -1.02", "Ni 1.24 3.81 -1.72", "Al -3.09 3.86 -3.85", "Al -0.21 3.86 -3.85", "Al -0.24 -0.18 -3.84", "Al -0.19 -2.23 -1.84", "Al -3.08 5.88 -1.75", "Al 2.63 -0.18 -3.85", "Al -3.10 -2.22 -1.77", "Ni -1.65 1.84 -3.79", "Al -0.23 5.94 -1.77", "Al 2.67 1.79 -1.81", "Al -3.12 1.85 -1.77", "Ni 1.18 1.83 -3.79", "Al -3.06 -0.18 -3.81", "Ni -1.64 5.88 -3.85", "Ni 1.21 -2.18 -3.84", "Ni -1.65 -2.20 -3.81", "Ni -4.56 3.84 -1.89", "Ni 4.07 -0.19 -1.95", "Ni -4.52 -0.20 -1.94"]}, "run_times": ["the ground state of a slab in VASP, in PBEsol and then RPBE and then r²SCAN (77 atoms): 1,311 s on 16 vCPUs (AMD EPYC).", "a core hole of a slab in VASP, in PBEsol and then RPBE and then r²SCAN, 8 runs (77 atoms): 805 to 1,527 s each on 16 vCPUs (AMD EPYC)."]}